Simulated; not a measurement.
{"formula": "Sb2SeS2", "space_group": "Pnma", "property": "band gap under pressure", "method": {"name": "r²SCAN+rVV10, from cells of slightly less and more volume with the shape and atoms relaxed, at 0 K", "program": "dft", "known_error": "In our tests of r²SCAN on nine mostly stiff crystals without moments, the gap's dE/d ln V was on average 1.0 eV from the measured one and its dE/dP 7 meV per GPa, though a soft crystal's error per GPa can be many times that."}, "notes": ["The slopes leave out spin–orbit coupling, which can change them.", "The remaining notes are on the crystal's structure and ground state.", "Without spin–orbit coupling, a narrow gap in r²SCAN+rVV10 of a compound of Sb, Te, Hg or Tl can be too wide as well as too narrow."], "caution": "Some of these results are doubtful; see the notes after them.", "values": {"gap_slope_with_pressure_meV_per_GPa": -294, "gap_slope_with_log_volume_eV": 5.85, "least_direct_gap_slope_with_log_volume_eV": 4.19, "hydrostatic_bulk_modulus_GPa": 19.9}, "structure": {"cell": {"a": 8.658, "b": 5.49, "c": 11.823}, "sites": [["Sb", "4c", 0.138, 0.25, 0.2345], ["Sb", "4c", 0.1504, 0.25, 0.9054], ["Se", "4c", 0.3411, 0.25, 0.0732], ["S", "4c", 0.3635, 0.25, 0.7662], ["S", "4c", 0.4018, 0.25, 0.3962]], "relaxed_in": "r²SCAN+rVV10", "starting_structure": "a calculated one from the Alexandria database"}, "ground_state": {"method": "r²SCAN+rVV10", "program": "dft", "energy_above_hull_meV_per_atom": 89, "band_gap_eV": 0.53, "band_gap_with_spin_orbit_eV": 0.51, "magnetic_order": "none"}, "notes_on_the_results": {"notes": ["With 2% less and more volume (steps of 0.02 in ln V), and the shape and atoms relaxed, the pressure changes by +0.41 and −0.39 GPa, which is a bulk modulus of 19.9 GPa. Each 1% of volume changes a by 0.90%, b by 0.13% and c by −0.04%.", "The r²SCAN+rVV10 gap changes by −117 meV when squeezed and by +117 meV when stretched, so dE/d ln V is 5.85 eV and dE/dP is −293.8 meV per GPa.", "The least direct gap changes by −87 meV when squeezed and by +80 meV when stretched, so its dE/d ln V is 4.19 eV and its dE/dP is −210.6 meV per GPa.", "Its elastic constants didn't settle whether the structure is mechanically stable, and these results are for it with its symmetry kept.", "The remaining notes are on the crystal's structure and ground state.", "Another structure of this formula, one built by analogy with a form of Sb₂Te₂Se, in space group R-3m, whose strongest bonds, judged by their lengths, form layers, lies 13 meV per atom below the crystal."]}, "run_times": {"this_property": ["r²SCAN+rVV10 relaxation in a fixed cell, 6 runs (20 atoms, 80 k-points): from 29 s (3 steps) to 47 s (5 steps) on 16 vCPUs (AMD EPYC), summing to 3.7 min.", "r²SCAN+rVV10 single point with band energies, 3 runs (20 atoms, 54 k-points, bands at 30 k-points): 12 to 18 s each on 16 vCPUs (AMD EPYC), summing to 44 s.", "Together these used 70 vCPU-minutes."]}}